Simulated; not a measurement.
{"formula": "SrCuSeF", "space_group": "P4/nmm", "property": "point defect", "of": {"defect": "Tm on Sr's site"}, "method": {"name": "DD-RSH-CAM supercell at one k-point, with the atoms held where r²SCAN left them after a search in PBEsol, and corrected for its size, with the 4f electrons of Tm held in the core, as many as Tm³⁺ has", "program": "VASP 6.6.1, with our DFT code for the band gap and the permittivities, and pydefect 0.10.1 for the correction", "known_error": "This sort of defect wasn't checked systematically, but donors' levels deeper than 0.1 eV were 0.4 eV from measured ones on average, and anion vacancies' 0.2 eV; any level at which the 4f shell of Tm gains or loses an electron is missing, and so is any charge that needs one."}, "notes": ["Charges from +1 to −1 were calculated, in a supercell of 64 atoms whose images lie 11.5 Å apart. There, at one mean-value k-point, away from Γ, VASP relaxed eight defect structures with PBEsol, and then, with r²SCAN, the best at each charge that the defect held. A relaxation stops, often at its first step in the second functional, once it is predicted to gain under 4 meV more in the first or 8 meV in the second, and that gain is counted. One that runs out of steps may have up to 50 meV left. The size correction (after Kumagai and Oba) uses a static permittivity of 11.5 to 12.7 by axis.", "This Tm has its usual valence at a charge of +1, so at −1 the last electrons may be trapped on the host's atoms beside it. Only the nearest neighbours are listed, so longer bonds may be left out.", "The remaining notes are on the crystal's structure and ground state.", "r²SCAN puts Cu's and Ag's filled d levels too high, so such a compound's gap is typically 0.6 to 1.1 eV too narrow, and can close."], "caution": "Some of these results are doubtful; see the notes after them.", "values": {"host_band_gap_eV": 3.45, "stable_charges": null, "transition_levels": [{"charges": "+1/-1", "above_valence_band_eV": null, "below_conduction_band_eV": null}]}, "structure": {"origin_choice": 2, "cell": {"a": 4.05, "c": 8.846}, "sites": [["Sr", "2c", 0.25, 0.25, 0.3392], ["Cu", "2a", 0.75, 0.25, 0], ["Se", "2c", 0.25, 0.25, 0.8318], ["F", "2b", 0.75, 0.25, 0.5]], "relaxed_in": "r²SCAN", "starting_structure": "a calculated one from the Materials Project"}, "ground_state": {"method": "r²SCAN", "program": "our DFT code", "energy_above_hull_meV_per_atom": 0, "magnetic_order": "none"}, "notes_on_the_results": {"notes": ["VASP then ran DD-RSH-CAM on three of the defect's structures and on the perfect cell, with the atoms held. Those are the states that were stable in r²SCAN or might become so, and the hybrid hasn't tested any other charge. The valence-band top is the perfect cell's highest level, moved by r²SCAN's step from its k-point to the true top, and the gap of 3.4 eV is DD-RSH-CAM's by our DFT code. DD-RSH-CAM's share of exact exchange falls from 100% at short range to 19% at long range, which is the inverse of the crystal's electronic permittivity, and is half way between at 0.4 Å. In our tests DD-RSH-CAM gives Cu₂O its measured gap, but makes those of CuCl, CuBr and CuI 0.5 to 0.8 eV too wide.", "The study in r²SCAN has these doubts. At a charge of −1, but for the move of the conduction-band bottom to HSE06's, electrons are bound hardly more deeply than in the perfect crystal, if at all, and may lie on the host. So that charge isn't counted. Whether a charge more negative than +1 is stable isn't known, since that turns on an energy that this method can't give. The hybrid ran only on its structures, so a level beside a charge of −1 isn't settled here either.", "As the Fermi level rises through the gap, the defect's charge seems to go from +1 to −1. (+1/−1) isn't settled, and came out 3.41 eV above the valence-band top and 0.04 eV below the conduction-band bottom. It takes more than one electron at once, but there the charge 0 lies 0.01 eV higher by a hydrogen-like estimate, so near that a negative U isn't shown.", "Counting from the valence-band top, the study from r²SCAN's energies, in HSE06's gap of 2.5 eV, has (+1/−1) at 2.40 eV. That puts (+1/−1) 0.09 eV below HSE06's conduction-band bottom. Not all of that study's levels are settled.", "At a charge of +1, it has 4 F at 2.20 Å and 4 Se at 3.18 Å, where Sr had 4 F at 2.47 Å and 4 Se at 3.24 Å. At a charge of −1, it has 4 F at 2.14 to 2.27 Å and 4 Se at 2.76 to 3.27 Å, where Sr had 4 F at 2.47 Å and 4 Se at 3.24 Å, and 2 Cu atoms have moved 1.0 to 1.2 Å off their sites.", "The 4f electrons of Tm are held in the core, so any band edge, level or trapping that they would bring is left out. At a charge of −1 the extra electrons spread widely from each of the search's usual starting structures that settled in PBEsol, whose conduction band lies too low. So two distorted starting structures were relaxed again at a k-point where that band lies 0.41 eV higher. The lowest structure that kept those electrons localised was relaxed in r²SCAN at the usual k-point, and kept them there too."]}, "run_times": {"this_property": ["Our DFT code, r²SCAN DFPT permittivity and Born charges with their ground state (8 atoms, 100 k-points, further k-points of its own for the field's response): 79 s on 4 vCPUs (AMD EPYC).", "Our DFT code, RPA@r²SCAN dielectric matrix at one q-point with its ground state (8 atoms, 4 k-points, 1,302 empty bands, 150 eV screening cutoff): 18 s on 16 vCPUs (AMD EPYC).", "Our DFT code, DD-RSH-CAM single point (8 atoms, 64 k-points): 22 s on 16 vCPUs (AMD EPYC).", "Our DFT code, r²SCAN single point (8 atoms, 64 k-points): 6 s on 4 vCPUs (AMD EPYC).", "Our DFT code, HSE06 single point (8 atoms, 64 k-points): 15 s on 16 vCPUs (AMD EPYC).", "Our DFT code, r²SCAN single point with band energies (8 atoms, 128 k-points, bands at 4 k-points): 8 s on 4 vCPUs (AMD EPYC).", "Our DFT code, r²SCAN DFPT Γ-point phonons, permittivity and Born charges with their ground state (8 atoms, 100 k-points, further k-points of its own for the field's response): 36 s on 16 vCPUs (AMD EPYC).", "pydefect, finite-size charge corrections, 11 runs: 2 to 4 s each on 4 vCPUs, summing to 30 s.", "Its runs, timed or not, include those on the perfect crystal, and the semilocal search for the defect's structures."]}}